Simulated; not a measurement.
{"formula": "Er2MgGe2", "space_group": "P4/mbm", "property": "relaxed structure and formation energy", "method": {"name": "r²SCAN", "program": "our DFT code", "known_error": "On compounds of trivalent lanthanides with 4f in the core in our tests, it missed measured volumes by 1.5% and five formation enthalpies by 0.1 eV per atom on average. Its competing phases and elements may have used one too. Put on one zero, their energies agreed within 0.13 meV per atom in nine of ten, but about one magnetic run in fifty ended in another state."}, "notes": ["A learned potential took the relaxation's first steps, and DFT finished it. No distortion of lower symmetry was looked for, except any that an order of spins or orbitals brings, so the crystal may be unstable against one.", "The hull is built from a list of measured and predicted phases of these elements, in the same method. Most of those were relaxed by a learned potential and then loosely by DFT, which in a few left the potential's cell as it was.", "The states at the Fermi level are averaged over about 0.1 eV.", "Our list of phases has no other structure of this formula, so none was compared.", "Er is calculated as trivalent, with its 4f electrons held in the core, so their moment and levels are left out. Its PAW file is pslibrary's, regenerated with an added f projector that was set by agreement with VASP."], "structure": {"cell": {"a": 7.178, "c": 4.188}, "sites": [["Er", "4g", 0.1775, 0.6775, 0], ["Mg", "2b", 0, 0, 0.5], ["Ge", "4h", 0.3763, 0.8763, 0.5]], "relaxed_in": "r²SCAN", "before_relaxation": {"source": "a calculated one from the Materials Project", "space_group": "P4/mbm", "cell": {"a": 7.188, "c": 4.175}, "sites": [["Er", "4g", 0.1774, 0.6774, 0], ["Mg", "2b", 0, 0, 0.5], ["Ge", "4h", 0.3765, 0.8765, 0.5]]}}, "values": {"formation_energy_eV_per_atom": -0.855, "energy_above_hull_meV_per_atom": 0, "band_gap_eV": 0.0, "states_at_fermi_level_per_eV_per_atom": 0.25, "unenhanced_sommerfeld_coefficient_mJ_per_K2_per_mol_of_atoms": 0.58, "density_g_per_cm3": 7.76, "volume_Å3_per_atom": 21.58, "magnetic_order_without_4f_moments": "none", "dimensions_of_bonding": 3, "is_polar": false, "nearest_neighbours_Å": {"Ge–Ge": 2.51, "Mg–Ge": 2.84, "Er–Ge": 2.91}, "neighbours": {"Er": "6 Ge (2 at 2.91 and 4 at 3.03 Å), 4 Mg at 3.37 Å and 1 Er at 3.60 Å", "Mg": "4 Ge at 2.84 Å and 8 Er at 3.37 Å", "Ge": "1 Ge at 2.51 Å, 2 Mg at 2.84 Å and 6 Er (2 at 2.91 and 4 at 3.03 Å)"}, "lowest_mixture_of_other_formulas": [{"formula": "Er4MgGe4", "space_group": "Pnma", "share_of_atoms": 0.6, "formation_energy_eV_per_atom": -0.896, "structure_is_from": "the Materials Project"}, {"formula": "ErMgGe", "space_group": "I4/mmm", "share_of_atoms": 0.4, "formation_energy_eV_per_atom": -0.729, "structure_is_by_analogy": true}], "energy_above_that_mixture_meV_per_atom": -26}, "measured": ["The measured magnetic order is antiferromagnetic, non-collinear, with k = (1/2, 1/2, 1/4), at 3 K, by neutron diffraction (Susilo et al., 2013). The calculation holds the 4f electrons of Er in the core, and so leaves out their moments.", "The measured Néel temperature is about 4 K, by neutron diffraction (Susilo et al., 2013). The calculation holds the 4f electrons of Er in the core, and so leaves out their moments.", "A real order can be non-collinear, or repeat over a longer distance than any of the few arrangements that are calculated."], "notes_on_the_results": {"notes": ["The formation energy is relative to hcp Er (with weak ferromagnetic 5d moments in r²SCAN; another order or stacking of that metal may lie slightly lower), hcp Mg and diamond Ge.", "The relaxed crystal is itself among the listed phases, one from the Materials Project, and the Materials Project or the COD lists a sample in its space group.", "Formation energies here have false steps from one lanthanide to the next. The energy above the hull mostly cancels these steps. These calculations overstate the lanthanides' contraction. In our r²SCAN tests against measured cells, insulators' volumes were typically 2% too large with Pr or Nd and 1 to 2% too small with Dy to Tm, against 0.5% too large with Y, La or Lu.", "No lower state came from starting with parallel spins.", "Its electrons could fill whole bands, but these overlap the next by at least 0.88 eV.", "In r²SCAN the crystal came out without moments, but a metal with much Er can have a lower state with weak 5d moments, as the element has. Its formation energy, and any height above the hull, would then be slightly too high."]}, "run_times": {"relaxation_and_ground_state": ["The learned potential PET-OMat, first guess at the structure, which DFT may not use (10 atoms): 11 s on 4 vCPUs (Intel Xeon).", "Our DFT code, r²SCAN single point, 5 runs (10 atoms): from 7 s (160 k-points, light settings) to 18 s (400 k-points) on 4 vCPUs (AMD EPYC), summing to 60 s.", "Our DFT code, r²SCAN relaxation (10 atoms, 180 k-points, 5 steps): 8 s on 16 vCPUs (AMD EPYC).", "Our DFT code, r²SCAN single point with band energies (10 atoms, 192 k-points, bands at 128 k-points): 9 s on 16 vCPUs (AMD EPYC).", "Together these used 9.3 vCPU-minutes."]}}